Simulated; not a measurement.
{"material": "VIr₃ on InP(110)", "family": "metallic compounds on III–V and II–VI semiconductors", "design": {"semiconductor": "InP", "face": "(110)", "contact": "VIr3"}, "name": "VIr₃ on InP(110)", "semiconductor": "InP", "semiconductor_face": "(110)", "contact": "VIr3", "contact_structure": "relaxed from COD 1538096", "contact_space_group": "Pm-3m", "spin": "none, so any magnetic order is left out", "terminating_element": null, "segregated_element": null, "method": "Periodic cells of alternating semiconductor and contact, each with two interfaces and its own orientation of the contact, which takes the strain. The learned potential PET-MAD chose each cell's endings and arrangement. Our DFT code then relaxed all but the semiconductor's middle in r²SCAN (PAW, 480 eV). A barrier joins r²SCAN's Fermi level to the bulk's HSE06 band edges through the electrostatic potential in that middle, with spin–orbit coupling in the valence edge. It and the interface energy are means of the cell's two interfaces. The interface energy is against the bulk semiconductor and the strained contact, whose strain energy is the learned potential's, at the chemical potentials given, which are in the middle of any range that is left free, and against the pure element for any added atoms. That with no reservoir has each cell at the potentials that favour it least, of those that the two crystals allow. A relaxation has settled once its forces are under 0.12 eV/Å and the next step promises under 0.03 eV, or once they are under 0.35 eV/Å and two steps have gained under 0.03 eV.", "check_against_measurements": {"summary": "This method failed its comparison with measurements on such contacts. Against 47 published barriers of cleanly laid contacts on III–V crystals, nearly all pure metals and two on an antimony-covered face, it was 0.30 eV off (root mean square), and 0.19 eV too low on average. The difference between two contacts on one crystal was 0.22 eV off, which is worse than the 0.17 eV of predicting none, though the difference between two semiconductors under one metal did beat that. These compounds, the ordered alloys and interface energies are unchecked. So these values are this method's, and aren't known to be a real contact's.", "properties": {}}, "notes": ["with one cell, the barrier is that of the arrangement found, and another search could give a different one", "every interface is clean and at 0 K; the search lets the outer 3 to 4 Å of each crystal mix, which for a reactive metal can take up most or all of the contact, as that may be only 11 Å thick", "the search is short and can miss the lowest arrangement, and the barriers have no image lowering or band bending", "the k-mesh is shifted to leave out the zone's centre, so states at a band's very edge aren't sampled; a negative barrier means that the Fermi level lies in the band, and its size is rough", "VASP supplied the band edges' small steps from the k-mesh to the true extrema, and the spin–orbit shift"], "electron_barrier_eV": 0.38, "hole_barrier_eV": 0.95, "hse06_band_gap_eV": 1.34, "interface_energy_J_per_m2": 1.02, "interface_energy_with_no_reservoir_J_per_m2": 1.22, "values_are": "means over the cells", "cells_without_a_result": 0, "barrier_standard_error_eV": 0.14, "barrier_standard_error_is": "from the 0.14 eV by which such a contact's cells usually scatter", "chemical_potentials_against_the_elements_eV": {"In": -0.38, "P": -0.38, "V": -1.07, "Ir": -0.36}, "cells": [{"contact_face": "(210)", "contact_strains_percent": [3.3, -2.0], "area_angstrom2": 98.6, "formula": "In57Ir70P57V21", "electron_barrier_eV": 0.38, "hole_barrier_eV": 0.95, "interface_energy_J_per_m2": 1.02, "rough_electron_barriers_at_the_semiconductors_upper_and_lower_faces_from_the_field_in_its_middle_eV": [0.49, 0.28], "k_mesh": [4, 2, 1], "largest_force_eV_per_angstrom": 0.073, "relaxation_settled": true, "thickest_mixed_layer_angstrom": 0.3, "contact_atoms": 91, "contact_atoms_over_3.6_angstrom_from_the_semiconductors": 51, "structure_from_the_learned_potential": {"lattice_angstrom": [[8.349, 0.0, 0.0], [0.0, 11.807, 0.0], [0.195, -3.505, 42.175]], "species": ["Ir", "Ir", "Ir", "V", "V", "V", "Ir", "Ir", "Ir", "Ir", "Ir", "Ir", "V", "Ir", "V", "Ir", "V", "Ir", "Ir", "Ir", "Ir", "Ir", "Ir", "Ir", "P", "Ir", "In", "In", "P", "P", "In", "P", "In", "In", "P", "In", "P", "In", "In", "In", "P", "P", "In", "P", "P", "P", "In", "In", "P", "In", "P", "In", "P", "In", "P", "In", "In", "P", "In", "In", "In", "In", "P", "P", "P", "P", "In", "In", "In", "In", "P", "P", "P", "P", "In", "In", "In", "In", "P", "P", "P", "P", "In", "In", "In", "In", "P", "P", "P", "P", "In", "In", "In", "In", "P", "P", "P", "P", "In", "In", "In", "In", "P", "P", "P", "P", "P", "In", "In", "P", "P", "P", "In", "In", "In", "P", "In", "In", "P", "In", "P", "P", "P", "P", "In", "In", "P", "P", "In", "In", "In", "In", "In", "In", "P", "P", "Ir", "P", "Ir", "P", "P", "Ir", "Ir", "Ir", "Ir", "Ir", "Ir", "Ir", "V", "V", "V", "Ir", "Ir", "Ir", "Ir", "Ir", "Ir", "Ir", "Ir", "V", "Ir", "V", "V", "Ir", "Ir", "Ir", "Ir", "Ir", "Ir", "V", "V", "V", "Ir", "Ir", "Ir", "Ir", "Ir", "Ir", "Ir", "Ir", "Ir", "V", "V", "V", "Ir", "Ir", "Ir", "Ir", "Ir", "Ir", "Ir", "Ir", "Ir", "V", "V", "V", "Ir", "Ir", "Ir", "Ir", "Ir", "Ir", "Ir", "Ir", "Ir"], "cartesian_positions_angstrom": [[4.486, 5.677, -17.87], [4.513, 9.631, -17.831], [4.496, 1.741, -17.805], [0.364, 3.702, -17.765], [0.323, 7.615, -17.758], [0.343, 11.568, -17.717], [2.851, 7.686, -17.063], [2.823, 3.724, -17.043], [7.059, 9.591, -17.074], [2.848, 11.579, -16.983], [7.022, 1.759, -17.001], [7.008, 5.653, -17.018], [5.291, 7.476, -16.259], [1.143, 1.703, -16.183], [5.31, 11.662, -16.248], [1.14, 5.726, -16.177], [5.352, 3.754, -16.216], [1.164, 9.575, -16.161], [3.596, 5.711, -15.379], [7.675, 11.57, -15.348], [7.888, 3.716, -15.314], [7.705, 7.622, -15.287], [3.816, 1.891, -15.21], [3.97, 9.65, -15.209], [6.483, 9.637, -14.807], [6.037, 5.518, -14.483], [1.986, 7.832, -14.204], [6.429, 1.845, -14.058], [8.298, 5.616, -14.021], [4.024, 11.682, -13.98], [1.53, 11.108, -13.945], [4.194, 4.067, -13.882], [1.576, 2.732, -13.713], [5.031, 7.898, -13.415], [2.236, 7.314, -11.603], [0.112, 11.795, -11.49], [6.408, 1.518, -11.488], [4.112, 5.473, -11.465], [0.04, 6.021, -11.461], [4.216, 0.249, -11.43], [2.057, 1.686, -11.382], [6.104, 7.213, -11.265], [2.131, 8.815, -9.493], [4.141, 10.401, -9.473], [8.364, 10.256, -9.449], [8.346, 4.507, -9.397], [6.336, 2.946, -9.37], [6.196, 8.901, -9.371], [4.185, 4.3, -9.25], [2.027, 2.988, -9.251], [2.11, 7.403, -7.346], [8.348, 11.744, -7.33], [6.287, 1.443, -7.311], [4.17, 11.806, -7.309], [6.261, 7.411, -7.297], [8.353, 5.949, -7.281], [4.19, 5.929, -7.279], [2.059, 1.432, -7.263], [2.087, 2.952, -5.218], [2.087, 8.855, -5.218], [6.262, 2.952, -5.218], [6.262, 8.855, -5.218], [0.0, 10.331, -5.218], [0.0, 4.428, -5.218], [4.174, 10.331, -5.218], [4.174, 4.428, -5.218], [4.174, 5.904, -3.131], [4.174, 0.0, -3.131], [0.0, 5.904, -3.131], [0.0, 0.0, -3.131], [2.087, 1.476, -3.131], [2.087, 7.38, -3.131], [6.262, 1.476, -3.131], [6.262, 7.38, -3.131], [6.262, 8.855, -1.044], [6.262, 2.952, -1.044], [2.087, 8.855, -1.044], [2.087, 2.952, -1.044], [4.174, 4.428, -1.044], [4.174, 10.331, -1.044], [0.0, 4.428, -1.044], [0.0, 10.331, -1.044], [0.0, 0.0, 1.044], [0.0, 5.904, 1.044], [4.174, 0.0, 1.044], [4.174, 5.904, 1.044], [6.262, 7.38, 1.044], [6.262, 1.476, 1.044], [2.087, 7.38, 1.044], [2.087, 1.476, 1.044], [2.087, 2.952, 3.131], [2.087, 8.855, 3.131], [6.262, 2.952, 3.131], [6.262, 8.855, 3.131], [0.0, 10.331, 3.131], [0.0, 4.428, 3.131], [4.174, 10.331, 3.131], [4.174, 4.428, 3.131], [4.174, 5.904, 5.218], [4.174, 0.0, 5.218], [0.0, 5.904, 5.218], [0.0, 0.0, 5.218], [2.087, 1.476, 5.218], [2.087, 7.38, 5.218], [6.262, 1.476, 5.218], [6.262, 7.38, 5.218], [8.33, 10.26, 7.222], [6.264, 2.979, 7.282], [2.09, 8.842, 7.291], [4.174, 4.435, 7.292], [4.173, 10.315, 7.297], [0.004, 4.442, 7.32], [2.084, 2.948, 7.344], [6.237, 8.797, 7.383], [0.002, 11.799, 9.209], [6.274, 1.45, 9.324], [4.186, 5.948, 9.349], [4.169, 0.018, 9.354], [2.064, 7.345, 9.364], [8.314, 5.871, 9.448], [2.057, 1.469, 9.454], [6.266, 7.406, 9.589], [4.01, 4.207, 11.211], [8.327, 10.328, 11.251], [2.146, 8.985, 11.292], [6.22, 2.935, 11.377], [4.301, 10.338, 11.404], [8.289, 4.439, 11.564], [1.925, 2.704, 11.786], [6.33, 8.753, 11.902], [0.317, 0.259, 13.036], [4.314, 5.078, 13.478], [3.989, 11.572, 13.606], [7.885, 5.948, 13.676], [2.233, 8.062, 13.717], [6.069, 2.18, 13.908], [2.14, 1.491, 14.46], [7.822, 10.007, 14.577], [6.566, 8.117, 14.593], [2.116, 3.726, 14.628], [4.256, 8.143, 14.618], [6.485, 0.178, 14.936], [2.026, 6.078, 14.959], [1.852, 10.076, 14.97], [6.33, 4.131, 15.099], [4.598, 2.075, 15.785], [4.64, 10.056, 15.788], [4.69, 6.216, 15.818], [0.47, 7.998, 15.988], [0.316, 4.199, 16.006], [0.47, 0.24, 16.03], [7.129, 6.181, 16.682], [7.114, 2.147, 16.685], [2.93, 8.102, 16.698], [2.968, 0.155, 16.71], [7.09, 10.012, 16.768], [3.026, 4.181, 16.739], [1.313, 2.171, 17.413], [1.299, 6.121, 17.53], [5.466, 0.257, 17.51], [1.285, 10.035, 17.569], [5.464, 4.041, 17.513], [5.485, 8.092, 17.55], [3.834, 10.039, 18.368], [3.792, 2.168, 18.362], [3.829, 6.138, 18.366], [7.966, 0.199, 18.418], [7.988, 4.147, 18.409], [7.98, 8.084, 18.423], [2.175, 0.179, 19.223], [2.171, 4.152, 19.262], [2.181, 8.089, 19.284], [6.324, 10.049, 19.315], [6.323, 2.178, 19.224], [6.33, 6.115, 19.233], [0.486, 10.05, 20.108], [0.505, 2.174, 20.042], [0.505, 6.102, 20.066], [4.659, 0.211, 20.079], [4.659, 4.146, 20.072], [4.666, 8.079, 20.087], [7.172, 0.189, 20.975], [7.177, 4.142, 20.952], [7.177, 8.076, 20.955], [2.999, 10.053, 20.93], [2.993, 2.18, 20.929], [2.997, 6.109, 20.928], [5.484, 10.05, 21.82], [5.503, 2.172, 21.764], [5.502, 6.101, 21.78], [1.333, 0.211, 21.78], [1.327, 4.149, 21.778], [1.329, 8.083, 21.773], [3.809, 0.199, 22.649], [3.824, 4.16, 22.629], [3.829, 8.062, 22.702], [8.011, 10.059, 22.644], [8.013, 2.174, 22.604], [8.012, 6.109, 22.568], [2.185, 10.028, 23.496], [2.174, 2.196, 23.476], [2.173, 6.146, 23.49], [6.345, 0.214, 23.474], [6.356, 4.137, 23.467], [6.365, 8.076, 23.46]]}, "structure_relaxed_in_r2scan": {"lattice_angstrom": [[8.349, 0.0, 0.0], [0.0, 11.807, 0.0], [0.174, -3.536, 42.184]], "species": ["Ir", "Ir", "Ir", "V", "V", "V", "Ir", "Ir", "Ir", "Ir", "Ir", "Ir", "V", "Ir", "V", "Ir", "V", "Ir", "Ir", "Ir", "Ir", "Ir", "Ir", "Ir", "P", "Ir", "In", "In", "P", "P", "In", "P", "In", "In", "P", "In", "P", "In", "In", "In", "P", "P", "In", "P", "P", "P", "In", "In", "P", "In", "P", "In", "P", "In", "P", "In", "In", "P", "In", "In", "In", "In", "P", "P", "P", "P", "In", "In", "In", "In", "P", "P", "P", "P", "In", "In", "In", "In", "P", "P", "P", "P", "In", "In", "In", "In", "P", "P", "P", "P", "In", "In", "In", "In", "P", "P", "P", "P", "In", "In", "In", "In", "P", "P", "P", "P", "P", "In", "In", "P", "P", "P", "In", "In", "In", "P", "In", "In", "P", "In", "P", "P", "P", "P", "In", "In", "P", "P", "In", "In", "In", "In", "In", "In", "P", "P", "Ir", "P", "Ir", "P", "P", "Ir", "Ir", "Ir", "Ir", "Ir", "Ir", "Ir", "V", "V", "V", "Ir", "Ir", "Ir", "Ir", "Ir", "Ir", "Ir", "Ir", "V", "Ir", "V", "V", "Ir", "Ir", "Ir", "Ir", "Ir", "Ir", "V", "V", "V", "Ir", "Ir", "Ir", "Ir", "Ir", "Ir", "Ir", "Ir", "Ir", "V", "V", "V", "Ir", "Ir", "Ir", "Ir", "Ir", "Ir", "Ir", "Ir", "Ir", "V", "V", "V", "Ir", "Ir", "Ir", "Ir", "Ir", "Ir", "Ir", "Ir", "Ir"], "cartesian_positions_angstrom": [[4.505, 5.696, -17.873], [4.518, 9.658, -17.855], [4.513, 1.747, -17.801], [0.378, 3.697, -17.744], [0.343, 7.637, -17.766], [0.354, 11.599, -17.717], [2.871, 7.704, -17.078], [2.84, 3.738, -17.072], [7.055, 9.606, -17.076], [2.86, 11.605, -17.019], [7.024, 1.792, -17.013], [7.008, 5.674, -17.041], [5.292, 7.486, -16.232], [1.141, 1.737, -16.248], [5.324, 11.676, -16.202], [1.138, 5.73, -16.211], [5.363, 3.773, -16.194], [1.17, 9.601, -16.203], [3.595, 5.734, -15.374], [7.727, 11.583, -15.384], [7.888, 3.745, -15.323], [7.733, 7.632, -15.327], [3.794, 1.923, -15.21], [3.948, 9.652, -15.254], [6.5, 9.659, -14.822], [6.064, 5.552, -14.511], [2.016, 7.778, -14.214], [6.439, 1.841, -14.084], [8.312, 5.63, -14.037], [3.948, 11.686, -13.999], [1.467, 10.917, -13.845], [4.2, 4.096, -13.892], [1.542, 2.677, -13.73], [5.02, 7.91, -13.436], [2.24, 7.303, -11.588], [0.147, 11.772, -11.444], [6.426, 1.483, -11.518], [4.09, 5.437, -11.463], [0.036, 6.044, -11.466], [4.219, 0.238, -11.466], [2.062, 1.69, -11.391], [6.069, 7.174, -11.285], [2.145, 8.802, -9.482], [4.138, 10.406, -9.48], [8.364, 10.231, -9.424], [8.323, 4.507, -9.404], [6.327, 2.924, -9.406], [6.179, 8.887, -9.39], [4.176, 4.279, -9.239], [2.0, 2.992, -9.252], [2.108, 7.394, -7.332], [8.341, 11.74, -7.331], [6.285, 1.447, -7.316], [4.172, 11.807, -7.32], [6.256, 7.412, -7.299], [8.347, 5.946, -7.291], [4.192, 5.925, -7.286], [2.053, 1.428, -7.263], [2.087, 2.952, -5.218], [2.087, 8.855, -5.218], [6.262, 2.952, -5.218], [6.262, 8.855, -5.218], [0.0, 10.331, -5.218], [0.0, 4.428, -5.218], [4.174, 10.331, -5.218], [4.174, 4.428, -5.218], [4.174, 5.904, -3.131], [4.174, 0.0, -3.131], [0.0, 5.904, -3.131], [0.0, 0.0, -3.131], [2.087, 1.476, -3.131], [2.087, 7.38, -3.131], [6.262, 1.476, -3.131], [6.262, 7.38, -3.131], [6.262, 8.855, -1.044], [6.262, 2.952, -1.044], [2.087, 8.855, -1.044], [2.087, 2.952, -1.044], [4.174, 4.428, -1.044], [4.174, 10.331, -1.044], [0.0, 4.428, -1.044], [0.0, 10.331, -1.044], [0.0, 0.0, 1.044], [0.0, 5.904, 1.044], [4.174, 0.0, 1.044], [4.174, 5.904, 1.044], [6.262, 7.38, 1.044], [6.262, 1.476, 1.044], [2.087, 7.38, 1.044], [2.087, 1.476, 1.044], [2.087, 2.952, 3.131], [2.087, 8.855, 3.131], [6.262, 2.952, 3.131], [6.262, 8.855, 3.131], [0.0, 10.331, 3.131], [0.0, 4.428, 3.131], [4.174, 10.331, 3.131], [4.174, 4.428, 3.131], [4.174, 5.904, 5.218], [4.174, 0.0, 5.218], [0.0, 5.904, 5.218], [0.0, 0.0, 5.218], [2.087, 1.476, 5.218], [2.087, 7.38, 5.218], [6.262, 1.476, 5.218], [6.262, 7.38, 5.218], [8.341, 10.267, 7.224], [6.273, 2.979, 7.286], [2.103, 8.849, 7.289], [4.181, 4.435, 7.29], [4.183, 10.325, 7.304], [0.014, 4.44, 7.311], [2.095, 2.946, 7.357], [6.248, 8.802, 7.388], [0.021, 11.8, 9.219], [6.295, 1.452, 9.326], [4.209, 5.953, 9.347], [4.189, 0.022, 9.375], [2.082, 7.351, 9.355], [8.327, 5.878, 9.431], [2.075, 1.478, 9.478], [6.282, 7.421, 9.586], [4.066, 4.218, 11.216], [8.345, 10.332, 11.266], [2.178, 9.005, 11.267], [6.279, 2.937, 11.386], [4.314, 10.369, 11.449], [8.331, 4.462, 11.547], [1.972, 2.736, 11.808], [6.34, 8.756, 11.927], [0.351, 0.228, 13.084], [4.416, 5.13, 13.471], [3.933, 11.61, 13.66], [7.893, 5.906, 13.699], [2.263, 8.059, 13.688], [6.103, 2.169, 13.932], [2.108, 1.6, 14.5], [7.809, 9.984, 14.611], [6.526, 8.097, 14.619], [2.171, 3.807, 14.634], [4.226, 8.143, 14.655], [6.48, 0.163, 14.978], [2.039, 6.092, 14.973], [1.827, 10.035, 14.993], [6.342, 4.108, 15.125], [4.613, 2.068, 15.813], [4.633, 10.054, 15.808], [4.692, 6.207, 15.869], [0.464, 7.98, 15.962], [0.325, 4.157, 16.005], [0.463, 0.243, 16.036], [7.131, 6.149, 16.686], [7.119, 2.147, 16.712], [2.92, 8.08, 16.711], [2.948, 0.153, 16.709], [7.083, 9.981, 16.788], [3.021, 4.162, 16.767], [1.303, 2.147, 17.422], [1.28, 6.118, 17.531], [5.455, 0.27, 17.526], [1.263, 10.038, 17.564], [5.448, 4.037, 17.52], [5.483, 8.08, 17.576], [3.817, 10.033, 18.372], [3.783, 2.17, 18.375], [3.809, 6.133, 18.387], [7.953, 0.187, 18.422], [7.982, 4.144, 18.424], [7.977, 8.071, 18.41], [2.16, 0.158, 19.229], [2.142, 4.146, 19.272], [2.157, 8.077, 19.308], [6.315, 10.031, 19.33], [6.31, 2.163, 19.23], [6.322, 6.122, 19.243], [0.472, 10.042, 20.114], [0.49, 2.171, 20.059], [0.489, 6.096, 20.085], [4.642, 0.198, 20.084], [4.657, 4.136, 20.088], [4.651, 8.07, 20.077], [7.162, 0.179, 20.983], [7.165, 4.13, 20.961], [7.168, 8.066, 20.981], [2.982, 10.044, 20.918], [2.982, 2.17, 20.92], [2.983, 6.091, 20.93], [5.475, 10.035, 21.819], [5.495, 2.159, 21.769], [5.5, 6.105, 21.776], [1.323, 0.207, 21.767], [1.328, 4.135, 21.771], [1.329, 8.071, 21.76], [3.802, 0.187, 22.664], [3.813, 4.139, 22.646], [3.841, 8.062, 22.734], [8.001, 10.045, 22.639], [8.001, 2.18, 22.605], [7.999, 6.089, 22.568], [2.193, 10.041, 23.468], [2.176, 2.18, 23.456], [2.17, 6.13, 23.479], [6.326, 0.193, 23.475], [6.332, 4.137, 23.471], [6.353, 8.068, 23.483]]}}], "notes_on_the_results": {"notes": ["the search could add or remove atoms at the chemical potentials given, as if from a reservoir, and the interface energy includes what that gained; had the two crystals been their only source, with pure elements left over, the same cells would give 1.22 J/m², or less if those elements reacted in turn"]}, "run_times": ["structure search with the learned potential PET-MAD, 2 runs (144 to 205 atoms): 652 to 1,180 s each on 16 vCPUs (AMD EPYC, Intel Xeon).", "r²SCAN relaxation in our DFT code (205 atoms): 350 s on 60 vCPUs (AMD EPYC).", "r²SCAN single point in our DFT code (205 atoms): 550 s on 60 vCPUs (AMD EPYC)."]}